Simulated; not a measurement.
{"formula": "NaCa2Br5", "space_group": "Cmcm", "property": "spin–orbit splittings at the band edges", "method": {"name": "r²SCAN with spin–orbit coupling", "program": "dft", "known_error": "In our tests on 11 semiconductors with no atom heavier than tellurium, r²SCAN's split-off energies were typically 5% under the measured ones (in Carrier and Wei, arXiv:cond-mat/0403409), while its gaps are usually too narrow, and its spin splittings have had only one test against measurement (Sakano et al., arXiv:1205.3005)."}, "notes": ["The bands, and so the gap, were made self-consistent with spin–orbit coupling, with no atom moved.", "The crystal has an inversion, which with time reversal keeps every level twofold, so no band's spins are split.", "The remaining notes are on the crystal's structure and ground state.", "The gap of a halide in r²SCAN+rVV10 is typically 25 to 35% too narrow, by our tests."], "structure": {"cell": {"a": 5.726, "b": 13.664, "c": 14.109}, "sites": [["Na", "4c", 0, 0.2153, 0.25], ["Ca", "8f", 0, 0.1417, 0.5598], ["Br", "4c", 0, 0.7712, 0.25], ["Br", "8f", 0, 0.053, 0.1214], ["Br", "8f", 0, 0.3249, 0.0566]], "relaxed_in": "r²SCAN+rVV10", "starting_structure": "a calculated one from the Alexandria database"}, "values": {"r²SCAN_gap_without_the_coupling_eV": 5.09, "r²SCAN_gap_with_the_coupling_eV": 5.03, "valence_top_at": "Γ", "conduction_bottom_at": "Γ", "valence_spin_splitting_meV": 0, "valence_spin_splitting_coefficient_α_eV_Å": 0, "conduction_spin_splitting_meV": 0, "conduction_spin_splitting_coefficient_α_eV_Å": 0}, "ground_state": {"method": "r²SCAN+rVV10", "program": "dft", "energy_above_hull_meV_per_atom": 50, "magnetic_order": "none"}, "notes_on_the_results": {"notes": ["Without the coupling, neither edge is a threefold level that lies clear of the other bands, so no split-off energy is given."]}, "run_times": {"this_property": ["r²SCAN single point, 2 runs (16 atoms): 14 s (16 k-points) and 31 s (80 k-points) on 4 vCPUs (Intel Xeon).", "r²SCAN single point with band energies (16 atoms, 16 k-points, bands at 44 k-points): 8 s on 16 vCPUs (AMD EPYC).", "r²SCAN single point with band energies (16 atoms, 16 k-points, bands at 4 k-points): 18 s on 4 vCPUs (Intel Xeon).", "r²SCAN+SOC single point with band energies (16 atoms, 16 k-points, with a search for the band edges over many further k-points): 19 s on 16 vCPUs (Intel Xeon).", "Together these used 11 vCPU-minutes."]}}